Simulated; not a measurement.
{"formula": "BaIrSi2", "space_group": "R-3m", "property": "relaxed structure and formation energy", "method": {"name": "r²SCAN", "program": "dft", "known_error": "On alloys and other crystals with few anions or none in our tests, it missed measured formation enthalpies by 0.05 eV per atom and volumes by 1.5% on average. Its competing phases and elements may have used any of our builds. Put on one zero, their energies agreed within 0.13 meV per atom in nine of ten, but about one magnetic run in fifty ended in another state."}, "notes": ["A learned potential took the relaxation's first steps, and DFT finished it. No distortion of lower symmetry was looked for, except any that an order of spins or orbitals brings, so the crystal may be unstable against one.", "The values with spin–orbit coupling rest on a further run, with no atom moved. All the others leave it out.", "The hull is built from a list of measured and predicted phases of these elements, in the same method. Most of those were relaxed by a learned potential and then loosely by DFT, which in a few left the potential's cell as it was.", "In our tests the cohesive energies of 22 transition metals missed by 0.4 eV per atom on average, and a compound carries its elements' errors in proportion.", "The states at the Fermi level are averaged over about 0.1 eV.", "The formation energy is relative to bcc Ba, fcc Ir and diamond Si."], "values": {"formation_energy_eV_per_atom": -0.699, "energy_above_hull_meV_per_atom": 71, "cohesive_energy_eV_per_atom": 5.32, "band_gap_eV": 0.0, "states_at_fermi_level_per_eV_per_atom": 0.65, "unenhanced_sommerfeld_coefficient_mJ_per_K2_per_mol_of_atoms": 1.53, "density_g_per_cm3": 7.36, "volume_Å3_per_atom": 21.76, "magnetic_order": "none", "formation_energy_with_spin_orbit_eV_per_atom": -0.697, "band_gap_with_spin_orbit_eV": 0.0, "states_at_fermi_level_with_spin_orbit_per_eV_per_atom": 0.66, "dimensions_of_bonding": 3, "is_polar": false, "nearest_neighbours_Å": {"Ir–Si": 2.45, "Ba–Si": 3.34}, "neighbours": {"Ba": "8 Si (6 at 3.34 and 2 at 3.63 Å), 6 Ir at 3.81 Å and 6 Ba at 4.10 Å", "Ir": "6 Si at 2.45 Å", "Si": "3 Ir at 2.45 Å, 3 Si at 2.69 Å and 4 Ba (3 at 3.34 and 1 at 3.63 Å)"}, "lowest_mixture_of_other_formulas": [{"formula": "BaIr2Si2", "space_group": "P2_1/c", "share_of_atoms": 0.625, "formation_energy_eV_per_atom": -0.958, "structure_is_from": "the Materials Project"}, {"formula": "BaSi2", "space_group": "Pnma", "share_of_atoms": 0.375, "formation_energy_eV_per_atom": -0.456, "structure_is_from": "the Materials Project"}], "energy_above_that_mixture_meV_per_atom": 71}, "structure": {"cell": {"a": 4.1, "c": 17.939}, "sites": [["Ba", "3a", 0, 0, 0], ["Ir", "3b", 0, 0, 0.5], ["Si", "6c", 0, 0, 0.2022]], "relaxed_in": "r²SCAN", "before_relaxation": {"source": "a calculated one from the Alexandria database", "space_group": "R-3m", "cell": {"a": 4.136, "c": 17.858}, "sites": [["Ba", "3a", 0, 0, 0], ["Ir", "3b", 0, 0, 0.5], ["Si", "6c", 0, 0, 0.2026]]}}, "notes_on_the_results": {"notes": ["Another structure of this formula, one from OQMD in space group C222_1, lies 45 meV per atom below the crystal. That structure has a formation energy of −0.744 eV per atom and 20.4 Å³ per atom, and is listed with 24 atoms in its primitive cell. On its own mesh of k-points, that structure's gap is zero in r²SCAN.", "No lower state came from starting with parallel or opposed spins. The first, coarse run had moments, which died in the relaxation."]}, "run_times": {"relaxation_and_ground_state": ["The learned potential PET-MAD, first guess at the structure, which DFT may not use (4 atoms): 7 s on 4 vCPUs (AMD EPYC).", "r²SCAN single point, 7 runs: from 5 s (4 atoms, 392 k-points, light settings) to 16 s (8 atoms, 196 k-points, spin-polarised, light settings) on 4 vCPUs (Intel Xeon), summing to 66 s.", "r²SCAN relaxation, 2 runs (4 atoms, 500 k-points, spin-polarised, 6 steps): 17 to 18 s each on 4 vCPUs (Intel Xeon).", "r²SCAN relaxation (4 atoms, 2,560 k-points, 6 steps): 11 s on 16 vCPUs (Intel Xeon).", "r²SCAN single point with band energies (4 atoms, 500 k-points, bands at 264 k-points): 8 s on 4 vCPUs (Intel Xeon).", "r²SCAN single point with density of states (4 atoms, 1,568 k-points): 14 s on 4 vCPUs (Intel Xeon).", "r²SCAN+SOC single point with density of states (4 atoms, 1,568 k-points): 26 s on 16 vCPUs (Intel Xeon).", "Together these used 19 vCPU-minutes."]}}